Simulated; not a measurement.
{"formula": "VIr2Zn", "space_group": "P4/mmm", "property": "orbital make-up of the electronic states", "method": {"name": "r²SCAN, with Löwdin's projections of the states", "program": "our DFT code", "known_error": "In our tests on 61 crystals, our DFT code and VASP agreed within 0.05 eV on a centre and 1 point on a share nine times in ten, but another choice of orbitals often changes a share by 10 to 60% of itself, and typically moves a centre by 0.1 eV, or by 0.3 for an early metal's d and 0.7 for a metal's p."}, "notes": ["Our DFT code projects the states on free atoms' orbitals, made orthogonal by Löwdin's method, and our own script averages over energy, so counts and shares are approximate.", "A shell's centre is the mean energy of the middle 80% of its filled states, over all its element's atoms, and its marks are the means around their 10% and 90% points. Its count includes its share of the bonds, so a formally empty shell has one too.", "In our tests against measurement (in arXiv:1505.05245 and arXiv:2007.11150), r²SCAN put the d states of Zn and Cd 1.6 to 3.2 eV too high.", "Energies are from the Fermi level, and states are counted down to −12 eV, or −17 for V 3d and Zn 3d. A shell may have gaps between its marks, so its centre is a mean and needn't be a level. Weight in a distant band can pull a mark far out, and the centre too.", "Densities of states are of both spins, and are converged to about 5%, except beside narrow peaks and in dips. Those at the Fermi level are averaged over about 0.1 eV, so beside a steep edge they take in its tail.", "The rest of the states lies in shells that aren't named, such as most elements' outer s, or in no orbital, as between the atoms. Most metals' empty p shells aren't projected on, so their neighbours' counts and shares take in part of that weight.", "These states are calculated without spin–orbit coupling, which would split Ir 5d.", "The remaining notes are on the crystal's structure and ground state.", "r²SCAN can give a metal moments that are too large, or that the real one lacks, and can choose the wrong order."], "caution": "The crystal's structure or ground state is in some doubt; see the notes after the results.", "values": {"filled_shells": {"V 3d": {"electrons_per_atom": 3.8, "centre_eV": -2.64, "lower_mark_eV": -5.1, "upper_mark_eV": -0.4}, "Ir 5d": {"electrons_per_atom": 8.1, "centre_eV": -3.16, "lower_mark_eV": -5.6, "upper_mark_eV": -1.0}, "Zn 3d": {"electrons_per_atom": 10.0, "centre_eV": -7.22, "lower_mark_eV": -7.7, "upper_mark_eV": -6.0}}, "states_at_the_fermi_level_per_eV_per_atom": 0.54, "mean_states_per_eV_per_atom_in_ranges_from_the_fermi_level": {"−1.5 to 0 eV": 0.78, "−0.3 to 0 eV": 0.61, "0 to 0.3 eV": 0.54, "0 to 1.5 eV": 0.68}, "shares_at_the_fermi_level_percent": {"V 3d": 43, "Ir 5d": 41, "Zn 3d": 1, "the rest": 15}, "states_at_the_fermi_level_per_eV_per_atom_of_its_element": {"V 3d": 0.93, "Ir 5d": 0.45, "Zn 3d": 0.014}}, "structure": {"cell": {"a": 2.83, "c": 6.842}, "sites": [["V", "1a", 0, 0, 0], ["Ir", "2h", 0.5, 0.5, 0.2425], ["Zn", "1b", 0, 0, 0.5]], "relaxed_in": "r²SCAN", "starting_structure": "a calculated one from the Alexandria database"}, "ground_state": {"method": "r²SCAN", "program": "our DFT code", "energy_above_hull_meV_per_atom": 14, "magnetic_order": "ferromagnetic", "kind_of_order_is_decided_in_this_method": false}, "notes_on_the_results": {"notes": ["Within 1.5 eV of the Fermi level the density of states, per eV and atom and averaged over about 0.1 eV, is highest (1.08) at the lower end of that range. Within 1.5 eV of the Fermi level it is lowest (0.53) at +0.10 eV.", "The remaining notes are on the crystal's structure and ground state.", "The magnetic order is undecided, since the lowest states are too close to rank with confidence."]}, "run_times": {"this_property": ["Our DFT code, r²SCAN single point with density of states (4 atoms, 845 k-points, 5,290-point k-mesh for the density of states, spin-polarised): 48 s on 4 vCPUs (AMD EPYC).", "Our DFT code, r²SCAN single point with density of states (4 atoms, 2,888 k-points, 5,290-point k-mesh for the density of states, spin-polarised): 35 s on 16 vCPUs (AMD EPYC).", "Together these used 13 vCPU-minutes."]}}